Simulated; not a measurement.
{"formula": "Zr2Cu", "space_group": "I4/mcm", "property": "optical response and colour of a metal", "method": {"name": "r²SCAN", "program": "dft", "known_error": "In our tests on 21 metals, its reflectance near 633 nm missed the measured one by 4 percentage points in the median, but by 19 to 28 in copper, TiN and AuAl₂, and in an earlier test by 38 in VN."}, "notes": ["The spectrum is that of independent particles, without local fields or spin–orbit coupling. The free electrons' damping isn't calculated, but taken as 0.1 eV. The transitions between bands are smeared by 0.1 eV, and their lifetimes, which would smooth peaks and dips, are left out.", "A reflectance is a flat surface's at normal incidence, and the colour is that of its mirror reflection in daylight. They and ε are means over polarisations. The film is free-standing and has that mean ε, and the sunlight is AM1.5G. The sphere is far smaller than the wavelength, and a value for a range is a mean over photon energy.", "r²SCAN puts the filled d bands of Cu too high, so any transitions from them begin too low, in a true metal by some tenths of an eV.", "The lowest plasmon is taken as the first energy at which ε₁ rises through zero with an ε₂ under 2, or under 5 if that zero is sharp. The strongest peak of energy loss can lie far higher. Over 8 eV ε₁ often grazes zero, so the plasmon can be many eV wide, and another zero could have counted. Its energy hasn't been tested against measurement."], "structure": {"cell": {"a": 6.743, "c": 5.017}, "sites": [["Zr", "8h", 0.158, 0.658, 0], ["Cu", "4a", 0, 0, 0.25]], "relaxed_in": "r²SCAN", "starting_structure": "a calculated one from the Alexandria database"}, "values": {"unscreened_plasma_energy_of_free_electrons_eV": 3.65, "least_unscreened_plasma_energy_over_polarisations_eV": 3.55, "polarisation_of_plasmon_and_onset": "none, as they are those of the mean ε", "lowest_plasmon_eV": 16.02, "interband_onset_eV": null, "reflectance_percent": {"450 nm": 53, "550 nm": 59, "633 nm": 65, "650 nm": 66}, "permittivity_at_633_nm": {"ε1": -9.9, "ε2": 19}, "interband_ε2": {"0.5 eV": 103, "0.75 eV": 69, "1 eV": 51, "1.25 eV": 48, "1.5 eV": 29, "2 eV": 19, "3 eV": 12, "5 eV": 7.0}, "plasmonic_quality_−ε1/ε2_at_633_nm": 0.51, "colour_CIELAB": {"L*": 82, "a*": 2, "b*": 6, "C*": 6}, "sunlight_absorbed_by_an_opaque_piece_percent": 34, "daylight_through_a_10_nm_film_percent": 26, "width_of_hyperbolic_range_eV": 0.0, "absorption_of_a_small_sphere_in_water_um2_per_um3": {"400 to 700 nm": 18, "700 to 1350 nm": 3.7}, "mean_interband_ε2_from_800_to_2500_nm": 56}, "ground_state": {"method": "r²SCAN", "program": "dft", "energy_above_hull_meV_per_atom": 18, "magnetic_order": "none"}, "notes_on_the_results": {"notes": ["The free electrons' plasma energy is 3.65 eV (3.6 across c and 3.8 along c). The mean ε₁ first rises through zero at 8.04 eV, but with an ε₂ of 3.4 that is too damped to count as a plasmon. With such a loss a zero counts only if its width is under a fifth of its energy, and this one's width is 2.88 eV. The lowest zero that is sharp, or has little loss, is the plasmon at 16.02 eV.", "The mean ε₂ of the transitions between bands is already over 1 at 0.3 eV, the lowest energy that is looked at, so no onset is given. A clear window, in which it stays under 1 just above the plasmon, is looked for only where the plasmon lies under 5 eV.", "Between 0.5 and 5 eV, a small sphere of it in water absorbs with its most prominent peak at 3.56 eV, where its cross-section for each volume is 39 μm² per μm³ and ε is −0.51 + 7.9i for the polarisation that absorbs most. By 5 eV that cross-section has risen further, to 79. The sphere's plasmon needs ε₁ near −3.5 and a small ε₂.", "From 3.61 eV to 3.97 eV, ε₁ is negative for one polarisation and positive for another, and that is the widest of several such stretches. But to count as hyperbolic it has to be larger in size than ε₂ in both, and no such range is 0.05 eV wide. Within that stretch it comes nearest at 3.76 eV, where ε is 1.2 + 9.1i across c and −3.9 + 13i along c.", "The remaining notes are on the crystal's structure and ground state.", "The crystal lies 18 meV per atom above another structure of this formula, a measured one (COD 1524981) in space group I4/mmm."]}, "run_times": {"this_property": ["r²SCAN single point with independent-particle optics (6 atoms, 500 k-points, 250-point k-mesh for the optics, 98 bands, k·p interpolation between the k-points): 94 s on 4 vCPUs (Intel Xeon)."]}}